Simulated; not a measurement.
{"formula": "C5H9CuNO5", "space_group": "P-1", "property": "electric field gradients and quadrupole couplings", "method": {"name": "r²SCAN+rVV10", "program": "dft", "known_error": "In our tests on 74 crystals, none a known magnet or with a U, 83 quadrupole couplings lay typically 10% from the measured ones, but small ones can be far off, and in four salts with nearly degenerate d orbitals Fe's Mössbauer splittings were mostly 1.6 to 3 times too large."}, "notes": ["The gradients are for atoms at rest. Vzz is the tensor's principal value of largest size. A coupling is the size of eQVzz/h, for the isotope's tabulated quadrupole moment Q (Stone, IAEA, INDC(NDS)-0833, 2021). A site's number counts its element's sites in the structure's order.", "The gradients are those of the magnetic state, whose order, uneven filling of the orbitals or slight distortion can give a site a gradient or an asymmetry that the structure's symmetry forbids. Where it makes a site's atoms differ, the largest is given. An NQR line leaves out the hyperfine field of that order, which would split it.", "Our tests had no ²H, and no ¹⁴N in a molecule. Where water or a CH₃, NH₃ or NH₄ group turns, a measured coupling is an average, and can be far smaller.", "The remaining notes are on the crystal's structure and ground state.", "r²SCAN binds monovalent Cu in oxides too weakly against divalent Cu and the metal, by about 0.1 eV for each Cu atom in our test against measurement. So it makes Cu₂O unstable against CuO and Cu, though the real one is stable.", "Without a U, the gap in r²SCAN+rVV10 of a compound with moments on an open d shell can be several times too narrow.", "r²SCAN+rVV10 can choose the wrong magnetic order, or give one to a crystal that really has none."], "caution": "Some of these results are doubtful; see the notes after them.", "structure": {"cell": {"a": 6.292, "b": 6.958, "c": 9.75, "alpha": 105.77, "beta": 97.47, "gamma": 107.44}, "sites": [["N", "2i", 0.1637, 0.2441, 0.5042], ["H", "2i", 0.1112, 0.7831, 0.3941], ["H", "2i", 0.0247, 0.6649, 0.0984], ["H", "2i", 0.1183, 0.1373, 0.2821], ["H", "2i", 0.1594, 0.2679, 0.7203], ["H", "2i", 0.1036, 0.4758, 0.6679], ["H", "2i", 0.3105, 0.4499, 0.1084], ["H", "2i", 0.4212, 0.1438, 0.5849], ["H", "2i", 0.449, 0.2142, 0.4237], ["H", "2i", 0.4881, 0.5839, 0.4037], ["Cu", "2i", 0.3837, 0.944, 0.8686], ["C", "2i", 0.0321, 0.1788, 0.3708], ["C", "2i", 0.0721, 0.3049, 0.6324], ["C", "2i", 0.1704, 0.7687, 0.0708], ["C", "2i", 0.366, 0.3117, 0.0757], ["C", "2i", 0.4008, 0.2549, 0.5282], ["O", "2i", 0.1727, 0.8363, 0.6538], ["O", "2i", 0.1424, 0.7689, 0.9407], ["O", "2i", 0.2992, 0.1983, 0.9427], ["O", "2i", 0.3454, 0.8723, 0.1735], ["O", "2i", 0.4896, 0.2865, 0.1763]], "relaxed_in": "r²SCAN+rVV10", "starting_structure": "a measured one from the Crystallography Open Database"}, "values": {"sites": {"N": {"Vzz_1e21_V_per_m2": -7.08, "asymmetry": 0.1, "isotope": "14N", "quadrupole_coupling_size_MHz": 3.5, "highest_NQR_line_MHz": 2.72}, "H1": {"Vzz_1e21_V_per_m2": 2.76, "asymmetry": 0.07, "isotope": "2H", "quadrupole_coupling_size_MHz": 0.191, "highest_NQR_line_MHz": 0.147}, "H2": {"Vzz_1e21_V_per_m2": 2.58, "asymmetry": 0.06, "isotope": "2H", "quadrupole_coupling_size_MHz": 0.178, "highest_NQR_line_MHz": 0.136}, "H3": {"Vzz_1e21_V_per_m2": 2.56, "asymmetry": 0.08, "isotope": "2H", "quadrupole_coupling_size_MHz": 0.177, "highest_NQR_line_MHz": 0.136}, "H4": {"Vzz_1e21_V_per_m2": 2.69, "asymmetry": 0.09, "isotope": "2H", "quadrupole_coupling_size_MHz": 0.186, "highest_NQR_line_MHz": 0.144}, "H5": {"Vzz_1e21_V_per_m2": 2.71, "asymmetry": 0.07, "isotope": "2H", "quadrupole_coupling_size_MHz": 0.187, "highest_NQR_line_MHz": 0.143}, "H6": {"Vzz_1e21_V_per_m2": 2.59, "asymmetry": 0.06, "isotope": "2H", "quadrupole_coupling_size_MHz": 0.179, "highest_NQR_line_MHz": 0.137}, "H7": {"Vzz_1e21_V_per_m2": 2.67, "asymmetry": 0.07, "isotope": "2H", "quadrupole_coupling_size_MHz": 0.184, "highest_NQR_line_MHz": 0.142}, "H8": {"Vzz_1e21_V_per_m2": 2.73, "asymmetry": 0.08, "isotope": "2H", "quadrupole_coupling_size_MHz": 0.188, "highest_NQR_line_MHz": 0.145}, "H9": {"Vzz_1e21_V_per_m2": 2.73, "asymmetry": 0.07, "isotope": "2H", "quadrupole_coupling_size_MHz": 0.189, "highest_NQR_line_MHz": 0.145}, "Cu": {"Vzz_1e21_V_per_m2": -17.1, "asymmetry": 0.01, "Vzz_axis": "towards a neighbouring O", "isotope": "63Cu", "quadrupole_coupling_size_MHz": 90.7, "highest_NQR_line_MHz": 45.4}, "C1": {"Vzz_1e21_V_per_m2": 3.3, "asymmetry": 0.55}, "C2": {"Vzz_1e21_V_per_m2": 3.43, "asymmetry": 0.05}, "C3": {"Vzz_1e21_V_per_m2": 3.99, "asymmetry": 0.56}, "C4": {"Vzz_1e21_V_per_m2": 3.96, "asymmetry": 0.54}, "C5": {"Vzz_1e21_V_per_m2": 3.52, "asymmetry": 0.1}, "O1": {"Vzz_1e21_V_per_m2": -12.4, "asymmetry": 0.67, "isotope": "17O", "quadrupole_coupling_size_MHz": 7.7, "highest_NQR_line_MHz": 2.15}, "O2": {"Vzz_1e21_V_per_m2": -9.67, "asymmetry": 0.99, "isotope": "17O", "quadrupole_coupling_size_MHz": 5.99, "highest_NQR_line_MHz": 1.59}, "O3": {"Vzz_1e21_V_per_m2": 9.67, "asymmetry": 0.96, "isotope": "17O", "quadrupole_coupling_size_MHz": 5.99, "highest_NQR_line_MHz": 1.59}, "O4": {"Vzz_1e21_V_per_m2": -9.39, "asymmetry": 0.96, "isotope": "17O", "quadrupole_coupling_size_MHz": 5.81, "highest_NQR_line_MHz": 1.55}, "O5": {"Vzz_1e21_V_per_m2": -9.58, "asymmetry": 0.95, "isotope": "17O", "quadrupole_coupling_size_MHz": 5.93, "highest_NQR_line_MHz": 1.58}}}, "ground_state": {"method": "r²SCAN+rVV10", "program": "dft", "energy_above_hull_meV_per_atom": 197, "magnetic_order": "antiferromagnetic"}, "notes_on_the_results": {"notes": ["By Löwdin's projections, Cu's d orbitals hold 9.29 electrons, and dxy + dx²−y² − (dxz + dyz)/2 − dz² is −0.59, with z along the axis of Vzz. These counts move charge from anions to cations, so they compare only between sites with like neighbours, and to about 0.03 electron. A positive imbalance makes Vzz more positive, but uneven p orbitals, which aren't counted, often outweigh it.", "Where the asymmetry is near 1, Vzz's sign and axis say little.", "The remaining notes are on the crystal's structure and ground state.", "Its volume ends 8% smaller than in the measured structure from which it began. The calculation leaves out thermal and zero-point expansion."]}, "run_times": {"this_property": ["r²SCAN+rVV10 single point with electric field gradients (42 atoms, 120 k-points, spin-polarised): 1.8 min on 16 vCPUs (Intel Xeon).", "r²SCAN+rVV10 single point (42 atoms, 120 k-points, spin-polarised): 2.3 min on 16 vCPUs (Intel Xeon).", "Together these used 65 vCPU-minutes."]}}